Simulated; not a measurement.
{"formula": "Ba2SrBi2", "space_group": "P4/mbm", "property": "electric field gradients and quadrupole couplings", "method": {"name": "r²SCAN+rVV10", "program": "dft", "known_error": "In our tests on 74 crystals, 83 quadrupole couplings of various elements lay typically 10% from the measured ones, and within 25% four times in five, though small ones can be far off."}, "notes": ["The gradients are for atoms at rest. Vzz is the tensor's principal value of largest size. A coupling is the size of eQVzz/h, for the isotope's tabulated quadrupole moment Q (Stone, IAEA, INDC(NDS)-0833, 2021, and for Bi arXiv:2503.19488). The gradients are calculated with harder PAW data than usual, which can change the gradients at elements other than Bi by about a tenth.", "Spin–orbit coupling is left out, which can move the gradients at and beside Bi. In our tests it moved some heavy elements' by next to nothing, and Bi's in Bi₂Se₃ by over half."], "caution": "Some of these results are doubtful; see the notes after them.", "values": {"sites": {"Ba": {"Vzz_1e21_V_per_m2": -10.2, "asymmetry": 0.16, "isotope": "137Ba", "quadrupole_coupling_size_MHz": 58.4, "highest_NQR_line_MHz": 29.4}, "Sr": {"Vzz_1e21_V_per_m2": 13.9, "asymmetry": 0.0, "isotope": "87Sr", "quadrupole_coupling_size_MHz": 103, "highest_NQR_line_MHz": 17.1}, "Bi": {"Vzz_1e21_V_per_m2": -24.6, "asymmetry": 0.07, "Vzz_axis": "at right angles to c", "isotope": "209Bi", "quadrupole_coupling_size_MHz": 251, "highest_NQR_line_MHz": 41.9}}}, "structure": {"cell": {"a": 9.402, "c": 4.71}, "sites": [["Ba", "4g", 0.132, 0.632, 0], ["Sr", "2b", 0, 0, 0.5], ["Bi", "4h", 0.3282, 0.8282, 0.5]], "relaxed_in": "r²SCAN+rVV10", "starting_structure": "a calculated one from the Alexandria database"}, "ground_state": {"method": "r²SCAN+rVV10", "program": "dft", "energy_above_hull_meV_per_atom": 86, "magnetic_order": "none"}, "notes_on_the_results": {"notes": ["Among the atoms of Bi, Vzz lies along 2 different directions.", "By Löwdin's projections, Bi's p orbital along the axis of Vzz holds 1.32 electrons, and the two across it 1.28 each on average. These counts move charge from anions to cations, so they compare only between sites with like neighbours, and to about 0.03 electron. In our tests an imbalance of under 0.2 electron followed the gradient poorly.", "At Ba and Sr, a coarser mesh of k-points may change the gradient by up to a quarter, or by 0.04 × 10²¹ V/m² where it is small.", "The remaining notes are on the crystal's structure and ground state.", "Another structure of this formula, one from Alexandria in space group Cmc2_1, lies 52 meV per atom below the crystal.", "The ground state's bands, in r²SCAN+rVV10, touch or overlap only slightly, and that functional can close a real gap.", "Spin–orbit coupling takes the ground state's density of states at the Fermi level from 0.08 to 0.17 per eV per atom."]}, "run_times": {"this_property": ["r²SCAN+rVV10 single point with electric field gradients, 2 runs (10 atoms, 800 eV cutoff): 61 s (448 k-points) and 79 s (980 k-points) on 16 vCPUs (Intel Xeon).", "r²SCAN+rVV10 single point (10 atoms, 216 k-points): 86 s on 4 vCPUs (Intel Xeon).", "Together these used 43 vCPU-minutes."]}}